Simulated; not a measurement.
{"formula": "ZrN", "space_group": "Fm-3m", "property": "the elastic constants, and the bulk, shear and Young's moduli, in HSE06", "method": {"name": "small strains in HSE06, starting from the crystal as relaxed in HSE06", "program": "dft", "run_in": "HSE06", "as_run": ["The DFT code strained the relaxed crystal in HSE06. Its stresses are corrected for a coarse k-mesh by runs of r²SCAN. r²SCAN has next to no gap there, so that correction is rough."], "in_general": "The crystal is relaxed in HSE06, with D3 dispersion if its ground state is in HSE06+D3 or has layers, chains or molecules, and strained slightly along each independent direction, in its magnetic order. Each cell's atoms are relaxed on a coarse k-mesh, and r²SCAN's change of stress on a fine one corrects for that, except in magnetic, correlated or nearly gapless insulators. The moduli are Hill's means at 0 K. The DFT code relaxes the crystal and each strained cell's atoms, and gives the stresses. Our own scripts combine them and fit the constants."}, "caution": "Some of these results are doubtful; see the notes after them.", "values": {"bulk_modulus_in_HSE06_in_GPa": 275, "shear_modulus_in_HSE06_in_GPa": 164, "Young's_modulus_in_HSE06_in_GPa": 411}, "structure": {"cell": {"a": 4.562}, "sites": [["Zr", "4a", 0, 0, 0], ["N", "4b", 0.5, 0.5, 0.5]], "relaxed_in": "HSE06", "starting_structure": "a measured one from the Crystallography Open Database"}, "notes_on_the_results": {"notes": ["The DFT code strained the relaxed crystal in HSE06. Its stresses are corrected for a coarse k-mesh by runs of r²SCAN. r²SCAN has next to no gap there, so that correction is rough.", "Elastic constants in GPa (atoms relaxed under strains of about 2%): C₁₁ = 577, C₁₂ = 124, C₄₄ = 132.", "A polycrystal, by Hill's mean: bulk modulus 275 GPa, shear modulus 164 GPa, Young's modulus 411 GPa, Poisson's ratio 0.25.", "With 2,744 k-points on the coarse mesh in place of 1,728, the bulk and shear moduli are 275 and 163 GPa, and single strains' stiffnesses move by up to 2%.", "Held at the hybrid's lattice and not its own, and with its atoms relaxed, r²SCAN gives a bulk modulus of 282 GPa and a shear modulus of 163 GPa."], "on_the_method": {"caveats": ["With 2,744 k-points on the coarse mesh in place of 1,728, the bulk and shear moduli are 275 and 163 GPa, and single strains' stiffnesses move by up to 2%."]}}, "run_times": {"this_calculation": ["r²SCAN relaxation in a fixed cell for the elastic constants (2 atoms, 25×25×25 k-mesh, 1 step): 4 s on 4 vCPUs (AMD EPYC).", "r²SCAN relaxation in a fixed cell for the elastic constants, 2 runs (2 atoms, 25×25×25 k-mesh, 1 step): 5 to 6 s each on 16 vCPUs (AMD EPYC).", "HSE06 relaxation in a fixed cell for the elastic constants, 2 runs (2 atoms, 12×12×12 k-mesh, 1 step): 42 to 53 s each on 16 vCPUs (AMD EPYC).", "r²SCAN single point for the elastic constants, 6 runs (2 atoms): from 2 s (12×12×12 k-mesh) to 9 s (25×25×25 k-mesh) on 4 vCPUs (AMD EPYC), summing to 28 s.", "HSE06 single point for the elastic constants, 2 runs (2 atoms, 14×14×14 k-mesh): 65 s to 1.8 min each on 16 vCPUs (AMD EPYC).", "Together these used 77 vCPU-minutes."]}}